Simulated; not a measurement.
{"formula": "Ba2BiFeS5", "space_group": "Pnma", "property": "refractive index and optical absorption", "method": {"name": "r²SCAN+rVV10 by independent particles, moved to HSE06's gap, without excitons, local fields, phonons or spin–orbit coupling", "program": "dft", "known_error": "We have no test on magnets, and in our tests on 54 other crystals with direct gaps over 1.2 eV, it missed the refractive index measured below the gap by 3% on average."}, "notes": ["In a magnet one shift for all transitions is crude, and those within an ion's own shell, which colour many such crystals, are missing. If p, d or f levels of Bi form a band edge, spin–orbit coupling mixes them, which can brighten a weak or forbidden transition, though not one that parity forbids.", "Spin–orbit coupling, which is left out, narrows the band gap by an estimated 0.08 eV, and may move the onsets by as much.", "HSE06 can open a false gap in a magnetic chalcogenide, pnictide or intermetallic compound of V, Cr, Fe, Co or Ni that is really a metal, or make a real gap far too wide: in one of our tests three times the measured one.", "The onsets share the error of HSE06's gap. In our tests on 44 magnetic insulators of 3d metals, HSE06 missed the measured gap, mostly an edge of absorption, by 0.7 eV on average, and was usually too wide.", "The remaining notes are on the crystal's structure and ground state.", "Without a U, the gap in r²SCAN+rVV10 of a compound with moments on an open d shell can be several times too narrow.", "r²SCAN+rVV10 can choose the wrong magnetic order, or give one to a crystal that really has none."], "caution": "Some of these results are doubtful; see the notes after them.", "values": {"refractive_index_at_long_wavelengths": 2.53, "electronic_permittivity": 6.39, "refractive_index_at_589_nm": 2.78, "refractive_index_at_589_nm_by_polarisation": {"along a": 2.77, "along b": 2.76, "along c": 2.82}, "birefringence_at_long_wavelengths": 0.026, "birefringence_at_589_nm": 0.058, "abbe_number": null, "onset_of_direct_absorption_at_1_per_μm_eV": 2.42, "onset_above_band_gap_eV": 0.24, "onset_of_direct_absorption_at_10_per_μm_eV": 2.71, "direct_absorption_at_589_nm_per_μm": 0, "efficiency_of_an_ideal_solar_cell_0.5_μm_thick_by_direct_absorption_percent": 13.1}, "structure": {"cell": {"a": 12.099, "b": 8.896, "c": 8.831}, "sites": [["Ba", "8d", 0.1773, 0.0098, 0.1138], ["Bi", "4c", 0.4855, 0.25, 0.9625], ["Fe", "4c", 0.4048, 0.25, 0.3265], ["S", "4c", 0.0043, 0.25, 0.9651], ["S", "4c", 0.2243, 0.25, 0.3819], ["S", "4c", 0.2857, 0.25, 0.8695], ["S", "8d", 0.0549, 0.5466, 0.6809]], "relaxed_in": "r²SCAN+rVV10", "starting_structure": "a measured one from the Crystallography Open Database"}, "ground_state": {"method": "r²SCAN+rVV10", "program": "dft", "energy_above_hull_meV_per_atom": 0, "magnetic_order": "antiferromagnetic"}, "notes_on_the_results": {"notes": ["Every transition is moved up by 0.92 eV, which makes the least direct gap 2.25 eV, as in HSE06. The band gap in HSE06 is 2.18 eV, and without phonons nothing is absorbed between the two.", "The transition across r²SCAN+rVV10's least direct gap is forbidden or nearly so: its Kane energy 2|p|²/m is under 0.01 eV. The first transition at that point whose mean Kane energy is 1 eV or more lies 1.21 eV higher.", "The polarisations' onsets lie close together: their spread, from where one reaches 1 per μm to where all do, is 0.07 eV.", "Up to 9 eV, the mean ε₂, smoothed, has peaks of 7.4 at 4.9 eV and 7.3 at 7.2 eV.", "The mean index rises by 0.3642 from 656 to 486 nm, for an Abbe number of 4.9, which doesn't count, since the crystal absorbs at or near those wavelengths.", "Sunlight (AM1.5G) offers 10.9 mA/cm² above the band gap of 2.18 eV, of which a film 500 nm thick on a mirror, with no reflection at its front, absorbs 7.6 by direct transitions. With only the radiative loss of a perfect absorber with that gap, a film's efficiency would be 13.1%.", "The order of its spins splits polarisations that the given structure makes alike, so the spread of the onsets is unsure, and the birefringence may owe something to that order."]}, "run_times": {"this_property": ["HSE06 single point with band energies (72 atoms, 2 k-points, bands at 2 k-points, spin-polarised): 3.4 min on 32 vCPUs (AMD EPYC).", "r²SCAN+rVV10 single point with independent-particle optics (72 atoms, 24 k-points, 459 empty bands, spin-polarised): 3.8 h on 32 vCPUs (Intel Xeon).", "r²SCAN+rVV10 single point with independent-particle optics (72 atoms, 24 k-points, 1 k-point for the optics, 227 empty bands, spin-polarised): 12 min on 16 vCPUs (AMD EPYC).", "Together these used 128 vCPU-hours."]}}